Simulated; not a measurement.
{"material": "amorphous SiO₂/largely crystalline HfO₂ with an oxide layer of Sm, at 10.9×10¹⁴ cations/cm²", "family": "thinner and thicker dipole layers between amorphous silica and largely crystalline hafnia", "design": {"dopant": "Sm", "codopant": null, "share": 50, "cations": 12}, "added_cations_1e14_per_cm2": {"Sm": 10.88}, "method": "Learned potentials made this structure. NEP89 quenched the two films, and PET-MAD relaxed them, and then, with every mass set to 25 u, melted the middle of the stack at 5000 K, held it at 3200 K for 4.5 ps, cooled it to 1400 K in 9 ps and then to 100 K, and relaxed it. r²SCAN in our DFT code at 500 eV (PAW, Γ point, dipole correction) then relaxed it for up to 12 steps, towards 0.12 eV/Å. Atoms tagged 0 stayed where the potentials put them, and those tagged 2 moved as one body. The undoped stacks' and crystalline oxides' values were calculated beforehand in our DFT code, with the same PAW files. A threshold shift is the vacuum step of a blank, which is the same stack with a layer of HfO₂, less this stack's. The learned potential is poor for open 4f shells, so it melted Y in place of Sm, and only the DFT relaxation tells the two apart. There Sm is trivalent, with its 4f electrons held in the core, so their levels are left out of the gap. The blank's layer has as many cations as this one. What HSE06 adds to the blank is taken from a blank with eight. No cell was tested for whether bonds still join the silica to the hafnia.", "check_against_measurements": "At this dose the method failed its check. With La, Al and Y, mean shifts from the blank were 0.37 V off, where predicting no shift gives 0.29, though the three came out in the measured order. From the stack with no layer, which wasn't the check's zero, they were 0.20 V off. The measured values were interpolated or scaled from other doses, and the other elements and quantities are unchecked at this one. No measured shift was compared for Sm.", "limits": "There is no silicon channel, gate metal or fixed charge, and the layer was put at the interface by hand. The potentials have no explicit long-range electrostatics. PET-MAD's energies favour large dipoles more than r²SCAN's do, so it probably exaggerates differences between layers. The slab's free faces can set its gap. The melt's height is fixed by an assumed volume for each oxide, which the added thickness mostly repeats.", "note": "This is one small glass. Its step scatters from glass to glass by 0.6 to 1.2 V, depending on the layer, so only the mean of many is a prediction. A state's shares are as our DFT code divides it among the atoms, and another division would give other shares.", "caution": "Some of these results are doubtful; see the notes after them.", "zero_of_the_shifts": "The blank only adds HfO₂ to HfO₂, which should shift nothing, yet its vacuum step lies 0.41 ± 0.05 V from that of the stack with no layer, for an unknown cause. So the zero of these shifts is unsure by about that much, and those from the blank were mostly more negative than the measured ones.", "threshold_shift_of_all_cells_V": {"mean": -0.687, "standard_error": 0.083, "cells": 125, "mean_from_the_stack_with_no_layer": -0.275}, "r2SCAN": {"vacuum_step_hafnia_less_silica_eV": -1.074, "slab_gap_eV": 3.885, "highest_filled_state_shares": {"Si": 0.02, "O": 0.95, "Hf": 0.0, "Sm": 0.02}, "lowest_empty_state_shares": {"Si": 0.01, "O": 0.48, "Hf": 0.06, "Sm": 0.44}, "threshold_shift_V": -0.441, "largest_force_left_eV_per_angstrom": 0.088, "dopants": {"Sm": {"effective_coordination_number": 5.26, "oxygen_bond_angstrom": 2.306, "share_of_its_oxygens_on_Si": 0.37, "share_of_its_oxygens_on_Hf": 0.54}}, "Si_O_Si_bridges": 42, "oxygens_on_one_Si": 12, "O_O_bonds": 0}, "structure_from_the_learned_potentials": {"cell_angstrom": [10.5, 10.5, 31.0], "elements": "Si Si O O O Si O Si Si O O Si O O Si O O O O O O Si O O Si Si Si Si O O O Si O O O O Si O Si O O O O O Si O O O Si O O Si O Si O O Si O O O Si O Si O O O O O Si O Si O Hf O Hf O O O O O O O O O Hf Hf Hf Hf O O O O O O O Hf Hf Hf O O O O O Hf Hf O O O O Hf O Hf O O O Hf O Hf Hf O Hf O O Hf O O O O Hf Hf Hf O Hf O O O O O Hf O Hf O O O Sm Sm Sm O O Sm O Sm O Sm O Sm O Sm O Sm O O O Sm O Sm O O O O O Sm O O", "tags": "110100111011100001001011010000100110001000000011011111000101111100111011111111111121212121222112112221222221222212122122121212212121112121111222111111111111111111111111111111", "positions_angstrom": [[7.02, 4.605, 17.354], [5.736, 7.533, 9.626], [6.332, 1.3, 5.316], [4.71, 2.814, 12.516], [5.314, 8.679, 8.523], [4.929, 1.329, 6.17], [2.453, 8.906, 11.497], [8.151, 4.32, 10.632], [9.496, 2.605, 12.529], [9.841, 3.925, 7.043], [6.807, 5.052, 11.191], [7.883, 0.298, 13.322], [2.6, 2.932, 10.957], [1.359, 10.039, 5.562], [8.41, 9.022, 7.51], [3.289, 8.158, 5.743], [5.456, 6.79, 6.539], [9.382, 5.348, 10.894], [3.045, 9.826, 7.755], [9.927, 9.384, 7.081], [4.463, 6.662, 10.163], [8.284, 3.799, 7.504], [1.655, 0.657, 10.119], [9.204, 1.248, 13.371], [10.483, 0.13, 6.208], [9.471, 6.53, 12.013], [7.74, 1.018, 6.09], [6.879, 6.454, 7.234], [4.402, 2.863, 6.25], [0.426, 1.409, 7.078], [0.246, 2.223, 11.596], [3.821, 6.833, 6.522], [3.861, 0.31, 5.479], [6.616, 4.163, 13.686], [8.201, 6.294, 13.066], [8.003, 7.577, 6.905], [0.567, 2.962, 7.469], [3.082, 6.84, 8.0], [1.242, 2.22, 10.355], [7.867, 2.301, 7.077], [8.279, 9.181, 9.102], [9.19, 0.723, 5.336], [6.716, 6.516, 8.853], [3.444, 5.372, 5.895], [4.472, 10.071, 8.529], [1.948, 3.514, 6.895], [6.625, 1.354, 13.647], [4.155, 10.436, 10.08], [2.856, 9.693, 6.125], [0.41, 6.495, 12.749], [8.28, 2.96, 11.506], [3.378, 5.789, 9.199], [6.554, 8.195, 10.837], [5.788, 2.732, 13.75], [8.104, 3.951, 9.096], [0.556, 2.949, 9.087], [3.469, 4.04, 6.845], [2.216, 5.598, 10.251], [7.447, 10.14, 6.872], [8.033, 9.7, 14.488], [6.772, 5.541, 12.738], [6.26, 5.797, 16.465], [3.137, 2.444, 12.411], [2.277, 2.869, 13.714], [3.98, 4.497, 8.35], [5.157, 0.792, 7.703], [2.994, 0.771, 12.406], [7.839, 10.186, 11.776], [2.795, 10.364, 10.991], [7.414, 4.981, 6.809], [8.014, 8.935, 10.732], [9.199, 7.973, 11.288], [7.716, 6.743, 21.598], [0.862, 5.212, 19.496], [7.625, 1.283, 21.464], [7.403, 2.678, 19.898], [9.425, 0.059, 21.288], [9.636, 2.23, 18.061], [7.482, 0.069, 19.679], [9.034, 9.644, 17.623], [6.122, 5.418, 21.395], [9.317, 2.532, 21.956], [2.364, 9.537, 25.676], [9.268, 5.449, 21.279], [2.362, 2.853, 24.15], [1.411, 5.183, 17.493], [5.862, 8.102, 24.156], [9.317, 9.329, 19.606], [4.113, 6.699, 23.67], [5.881, 2.607, 22.021], [9.364, 9.533, 25.68], [7.612, 9.221, 23.863], [2.362, 1.477, 25.623], [9.411, 7.839, 22.124], [2.5, 1.15, 16.813], [4.115, 0.188, 25.247], [4.034, 6.505, 21.608], [1.019, 1.807, 18.142], [2.363, 6.728, 25.625], [0.613, 9.22, 23.86], [0.616, 6.7, 23.669], [2.197, 5.364, 21.784], [0.612, 3.971, 23.857], [5.863, 2.854, 24.15], [7.614, 0.186, 25.248], [2.36, 4.286, 25.677], [7.611, 6.701, 23.669], [2.358, 7.823, 21.924], [4.112, 1.45, 23.666], [7.613, 5.437, 25.249], [0.615, 1.449, 23.664], [9.363, 2.853, 24.15], [3.997, 5.156, 20.02], [5.864, 4.282, 25.679], [2.292, 0.091, 21.6], [4.112, 5.437, 25.251], [7.614, 1.449, 23.666], [5.905, 9.14, 20.156], [0.614, 5.436, 25.248], [9.363, 6.724, 25.623], [0.587, 1.205, 21.564], [4.113, 3.971, 23.862], [5.882, 0.096, 21.679], [9.363, 8.103, 24.154], [4.097, 2.562, 20.1], [4.116, 9.223, 23.859], [9.363, 1.473, 25.619], [0.757, 2.595, 20.096], [2.364, 8.104, 24.153], [4.08, 1.089, 21.514], [0.614, 0.188, 25.246], [7.747, 8.008, 20.03], [2.389, 3.882, 20.43], [5.516, 1.151, 17.416], [5.862, 9.531, 25.684], [0.849, 3.741, 16.357], [9.364, 4.284, 25.677], [2.397, 2.599, 22.047], [5.716, 3.792, 20.343], [5.641, 4.281, 18.316], [0.497, 6.596, 21.457], [5.864, 1.471, 25.617], [7.614, 3.971, 23.86], [5.86, 6.722, 25.625], [2.247, 7.791, 15.64], [0.928, 4.704, 14.362], [2.095, 0.501, 14.696], [3.3, 5.531, 16.742], [9.793, 3.811, 13.504], [4.269, 9.926, 17.284], [4.846, 3.035, 15.067], [7.666, 1.291, 17.73], [0.327, 7.958, 19.927], [4.253, 2.795, 17.198], [2.389, 3.413, 18.354], [2.328, 9.022, 19.967], [5.748, 8.583, 18.137], [4.702, 6.62, 18.189], [2.79, 6.172, 14.084], [9.345, 8.589, 15.779], [8.154, 5.119, 18.377], [4.181, 10.33, 19.727], [0.718, 9.365, 15.179], [9.335, 3.864, 19.759], [5.888, 7.898, 22.0], [2.567, 6.855, 11.948], [4.27, 7.726, 20.08], [0.782, 0.114, 19.276], [5.468, 6.372, 13.135], [3.52, 9.542, 15.229], [7.306, 3.2, 16.659], [4.741, 5.324, 14.869], [0.504, 6.51, 16.197], [2.919, 8.114, 17.74]]}, "structure_after_r2SCAN": {"cell_angstrom": [10.5, 10.5, 31.0], "elements": "Si Si O O O Si O Si Si O O Si O O Si O O O O O O Si O O Si Si Si Si O O O Si O O O O Si O Si O O O O O Si O O O Si O O Si O Si O O Si O O O Si O Si O O O O O Si O Si O Hf O Hf O O O O O O O O O Hf Hf Hf Hf O O O O O O O Hf Hf Hf O O O O O Hf Hf O O O O Hf O Hf O O O Hf O Hf Hf O Hf O O Hf O O O O Hf Hf Hf O Hf O O O O O Hf O Hf O O O Sm Sm Sm O O Sm O Sm O Sm O Sm O Sm O Sm O O O Sm O Sm O O O O O Sm O O", "tags": "110100111011100001001011010000100110001000000011011111000101111100111011111111111121212121222112112221222221222212122122121212212121112121111222111111111111111111111111111111", "positions_angstrom": [[7.164, 4.634, 17.264], [5.735, 7.531, 9.618], [6.332, 1.3, 5.316], [4.783, 2.844, 12.418], [5.314, 8.679, 8.523], [4.929, 1.329, 6.17], [2.41, 8.988, 11.503], [8.188, 4.266, 10.633], [9.502, 2.54, 12.504], [9.841, 3.925, 7.043], [6.847, 5.013, 11.162], [7.907, 0.24, 13.286], [2.637, 2.969, 10.89], [1.359, 10.039, 5.562], [8.41, 9.022, 7.51], [3.289, 8.158, 5.743], [5.456, 6.79, 6.539], [9.422, 5.281, 10.925], [3.045, 9.826, 7.755], [9.927, 9.384, 7.081], [4.462, 6.65, 10.141], [8.284, 3.799, 7.504], [1.684, 0.694, 10.074], [9.247, 1.169, 13.346], [10.483, 0.13, 6.208], [9.475, 6.512, 11.994], [7.74, 1.018, 6.09], [6.879, 6.454, 7.234], [4.402, 2.863, 6.25], [0.426, 1.409, 7.078], [0.308, 2.216, 11.62], [3.821, 6.833, 6.522], [3.861, 0.31, 5.479], [6.661, 4.137, 13.629], [8.2, 6.297, 13.041], [8.003, 7.577, 6.905], [0.567, 2.962, 7.469], [3.082, 6.84, 8.0], [1.266, 2.244, 10.343], [7.867, 2.301, 7.077], [8.279, 9.181, 9.102], [9.19, 0.723, 5.336], [6.716, 6.516, 8.853], [3.444, 5.372, 5.895], [4.472, 10.071, 8.529], [1.948, 3.514, 6.895], [6.664, 1.315, 13.555], [4.179, 10.445, 10.078], [2.856, 9.693, 6.125], [0.39, 6.527, 12.76], [8.311, 2.865, 11.443], [3.367, 5.779, 9.183], [6.55, 8.183, 10.835], [5.844, 2.696, 13.665], [8.104, 3.951, 9.096], [0.556, 2.949, 9.087], [3.469, 4.04, 6.845], [2.187, 5.587, 10.207], [7.447, 10.14, 6.872], [7.995, 9.657, 14.464], [6.794, 5.522, 12.693], [6.366, 5.806, 16.378], [3.204, 2.504, 12.336], [2.366, 2.987, 13.627], [3.98, 4.497, 8.35], [5.157, 0.792, 7.703], [3.035, 0.843, 12.354], [7.884, 10.155, 11.742], [2.808, 10.417, 10.969], [7.414, 4.981, 6.809], [8.017, 8.904, 10.71], [9.198, 7.922, 11.224], [7.82, 6.787, 21.605], [0.983, 5.259, 19.513], [7.731, 1.295, 21.461], [7.476, 2.672, 19.882], [9.518, 0.078, 21.318], [9.752, 2.267, 18.021], [7.609, 0.082, 19.69], [9.12, 9.595, 17.64], [6.27, 5.447, 21.328], [9.416, 2.554, 21.948], [2.473, 9.556, 25.666], [9.379, 5.5, 21.323], [2.47, 2.872, 24.14], [1.458, 5.157, 17.493], [5.97, 8.12, 24.146], [9.412, 9.336, 19.629], [4.221, 6.717, 23.66], [5.965, 2.639, 22.011], [9.472, 9.552, 25.671], [7.72, 9.239, 23.853], [2.47, 1.495, 25.613], [9.517, 7.895, 22.108], [2.56, 1.148, 16.826], [4.223, 0.206, 25.238], [4.142, 6.54, 21.603], [1.108, 1.822, 18.152], [2.471, 6.746, 25.616], [0.721, 9.239, 23.85], [0.724, 6.718, 23.659], [2.307, 5.391, 21.793], [0.721, 3.989, 23.848], [5.971, 2.872, 24.14], [7.722, 0.205, 25.239], [2.468, 4.304, 25.667], [7.719, 6.719, 23.66], [2.473, 7.846, 21.911], [4.22, 1.468, 23.656], [7.721, 5.455, 25.239], [0.723, 1.467, 23.655], [9.471, 2.871, 24.14], [4.11, 5.166, 20.033], [5.972, 4.3, 25.669], [2.398, 0.142, 21.583], [4.22, 5.456, 25.241], [7.722, 1.467, 23.656], [6.019, 9.186, 20.149], [0.722, 5.455, 25.238], [9.471, 6.742, 25.613], [0.679, 1.214, 21.57], [4.221, 3.99, 23.852], [5.997, 0.125, 21.685], [9.471, 8.121, 24.144], [4.194, 2.592, 20.052], [4.224, 9.242, 23.849], [9.471, 1.491, 25.609], [0.872, 2.596, 20.102], [2.472, 8.122, 24.143], [4.19, 1.127, 21.492], [0.722, 0.206, 25.236], [7.834, 8.014, 20.015], [2.487, 3.912, 20.442], [5.615, 1.21, 17.471], [5.97, 9.55, 25.674], [0.938, 3.676, 16.372], [9.472, 4.302, 25.667], [2.523, 2.633, 22.041], [5.816, 3.801, 20.335], [5.843, 4.349, 18.322], [0.599, 6.623, 21.462], [5.972, 1.49, 25.608], [7.722, 3.99, 23.85], [5.968, 6.741, 25.615], [2.27, 7.805, 15.591], [0.893, 4.704, 14.351], [2.013, 0.586, 14.642], [3.33, 5.507, 16.748], [9.701, 3.743, 13.5], [4.388, 9.96, 17.16], [4.902, 2.913, 14.982], [7.809, 1.234, 17.62], [0.392, 7.946, 19.911], [4.335, 2.879, 17.217], [2.435, 3.443, 18.371], [2.428, 9.04, 19.909], [5.908, 8.639, 18.111], [4.859, 6.617, 18.174], [2.797, 6.155, 14.06], [9.298, 8.422, 15.797], [8.357, 5.169, 18.199], [4.326, 10.388, 19.728], [0.667, 9.36, 15.176], [9.424, 3.898, 19.768], [5.997, 7.925, 22.002], [2.639, 6.886, 11.92], [4.415, 7.761, 20.082], [0.795, 0.134, 19.284], [5.475, 6.348, 13.045], [3.521, 9.613, 15.074], [7.376, 3.228, 16.553], [4.748, 5.247, 14.81], [0.501, 6.454, 16.2], [3.036, 8.125, 17.701]]}, "notes_on_the_results": {"known_limit": "Where our DFT code holds a lanthanide's 4f shell in the core, it uses pslibrary's PAW files with an added f projector. That projector was set by agreement with VASP, so a repeat in VASP isn't wholly independent. "}, "run_times": ["melt and quench of 2 cells with the learned potential PET-MAD, 64 runs (174 atoms): 2,109 to 6,602 s each on 4 vCPUs (AMD EPYC, Intel Xeon).", "r²SCAN relaxation in our DFT code, 126 runs (174 atoms): 210 to 1,578 s each on 16 vCPUs (AMD EPYC, Intel Xeon).", "HSE06 single point in our DFT code, 4 runs (174 atoms): 785 to 1,140 s each on 16 vCPUs (AMD EPYC, Intel Xeon)."]}